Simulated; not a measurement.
{"formula": "CePdIn4", "space_group": "Cmcm", "property": "magnetic moments under pressure", "method": {"name": "r²SCAN, from cells of slightly less and more volume with the shape and atoms relaxed, at 0 K", "program": "dft", "known_error": "In our tests of r²SCAN on three strongly magnetic metals, the net moment's fall with pressure was within 12% of the measured one in two of them, but three times too small in YFe₂, and in 29 crystals whose d ln m/d ln V was 1 or more, another meta-GGA found no magnetic order in half, and typically differed by a factor of two in the rest."}, "notes": ["The remaining notes are on the crystal's structure and ground state.", "r²SCAN leaves the 4f electron of trivalent Ce at the Fermi level, which can make an insulator a metal. A partly filled 4f shell has several states in r²SCAN, and a calculation can end in one that is up to 0.1 eV per atom above the lowest.", "r²SCAN can give a metal moments that are too large, or that the real one lacks, and can choose the wrong order."], "caution": "Some of these results are doubtful; see the notes after them.", "values": {"log_moment_slope_with_log_volume": null, "hydrostatic_bulk_modulus_GPa": null}, "structure": {"cell": {"a": 4.568, "b": 17.077, "c": 7.319}, "sites": [["Ce", "4c", 0, 0.3826, 0.25], ["Pd", "4c", 0, 0.724, 0.25], ["In", "4a", 0, 0, 0], ["In", "4c", 0, 0.5695, 0.25], ["In", "8f", 0, 0.184, 0.0476]], "relaxed_in": "r²SCAN", "starting_structure": "a calculated one from the Materials Project"}, "ground_state": {"method": "r²SCAN", "program": "dft", "energy_above_hull_meV_per_atom": 0, "magnetic_order": "antiferromagnetic", "kind_of_order_is_decided_in_this_method": false}, "notes_on_the_results": {"notes": ["Under pressure the cell's shape doesn't follow smoothly, so the numbers that follow may be far off, and don't count as results. With 2% less and more volume (steps of 0.02 in ln V), and the shape and atoms relaxed, in the same magnetic order, the pressure changes by +1.47 and −1.30 GPa, which is a bulk modulus of 69.2 GPa. Each 1% of volume changes a by 0.28%, b by 0.37% and c by 0.35%. The integral of the spin density's size, which is 0.20 μB per atom, changes by −0.78% when squeezed and by +1.95% when stretched. Those make no single slope, as where the spin state changes. The squeezed side alone gives a d ln m/d ln V of 0.39 and the stretched side 0.98, and neither counts as a result.", "Its elastic constants didn't settle whether the structure is mechanically stable, and these results are for it with its symmetry kept.", "The remaining notes are on the crystal's structure and ground state.", "The magnetic order is undecided, since the states that were compared may fill their orbitals differently."]}, "run_times": {"this_property": ["r²SCAN relaxation in a fixed cell, with its SCF unconverged, 11 runs (24 atoms, 180 k-points, spin-polarised): 11 to 24 min each on 16 vCPUs (Intel Xeon), summing to 3.2 h.", "r²SCAN relaxation in a fixed cell, 11 runs (24 atoms, 180 k-points, spin-polarised): from 38 min (4 steps) to 1.9 h (7 steps) on 32 vCPUs, summing to 12 h.", "Together these used 450 vCPU-hours."]}}